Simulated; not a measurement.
{"formula": "Sr2VS4", "space_group": "P2_1/m", "property": "magnetic ordering temperature, exchange couplings and magnons", "method": {"name": "r²SCAN+rVV10 fit to collinear orders' energies, with a classical Monte Carlo", "program": "The DFT code and UppASD 6.0.2", "known_error": "On insulators in our tests, it came within a quarter of the measured ordering temperature for 8 of 17, and was mostly too high."}, "notes": ["These values belong to the calculated collinear order, which may well not be the real one, and another order would have others.", "The couplings are from the energies of collinear orders, with the relaxed crystal held. 21 runs were made, in cells of up to 28 atoms. The k-meshes have 32 to 60 points. The order's distortion, which is averaged out of the structure, is left out of these runs too. It lowers the calculated order, so the model can understate that order's stability and its ordering temperature.", "The Curie–Weiss temperature is much rougher than an ordering temperature, and can have the wrong sign where couplings compete.", "A coupling's neighbours are the number of such pairs that an atom of its first site has, on average.", "With the same couplings, quantum spins S would have mean-field and Curie–Weiss temperatures (S + 1)/S times as large as these classical ones.", "The remaining notes are on the crystal's structure and ground state.", "Without a U, the gap in r²SCAN+rVV10 of a compound with moments on an open d shell can be several times too narrow.", "r²SCAN+rVV10 can choose the wrong magnetic order, or give one to a crystal that really has none."], "caution": "Some of these results are doubtful; see the notes after them.", "structure": {"cell": {"a": 6.691, "b": 6.59, "c": 8.238, "beta": 108.25}, "sites": [["Sr", "2e", 0.2157, 0.25, 0.0496], ["Sr", "2e", 0.2687, 0.25, 0.5687], ["V", "2e", 0.7677, 0.25, 0.1981], ["S", "2e", 0.5789, 0.25, 0.3739], ["S", "2e", 0.6027, 0.25, 0.923], ["S", "4f", 0.0037, 0.0013, 0.7387]], "relaxed_in": "r²SCAN+rVV10", "starting_structure": "a calculated one from the Alexandria database"}, "values": {"neel_temperature_K": null, "mean_field_temperature_K": null, "curie_weiss_temperature_K": -11, "model_keeps_the_order": null, "magnon_bandwidth_meV": null, "mean_spins_with_what_they_induce_μB": {"V": 1.0}, "chief_couplings": [{"pair": "V–V", "distance_Å": 5.2, "neighbours": 2, "spins": "half opposed", "J_meV": 1.47}, {"pair": "V–V", "distance_Å": 6.59, "neighbours": 2, "spins": "opposed", "J_meV": -4.42}, {"pair": "V–V", "distance_Å": 6.69, "neighbours": 2, "spins": "parallel", "J_meV": 1.5}]}, "ground_state": {"method": "r²SCAN+rVV10", "program": "dft", "energy_above_hull_meV_per_atom": 51, "magnetic_order": "antiferromagnetic"}, "notes_on_the_results": {"notes": ["Some of its fitted couplings may be false, so none of these values can be relied on.", "They are fitted to E = −Σ J e·e over pairs of unit vectors, so a positive J favours parallel spins. There are 7 couplings, out to 8.2 Å, which take in those of longer bonds. Of the couplings, 4 are too small to tell from none, and taken as none. The fit misses the energies by 0.37 meV per spin, where those energies span 14 meV per spin. So large a misfit could hide weak couplings that matter, so the results are rough.", "All of one atom's couplings add up to: V +11.9 meV. In such a sum each counts as positive where it favours this order. In the model, parallel spins lie 7.4 meV per spin above this order, with the structure held.", "Cooled in UppASD, the model ends in a spiral or canted state, 0.06 meV per spin below this order. That gain is 1.0% of the cooled state's energy. In that state the V–V pairs at 5.20 Å that are opposed in this order have a mean cosine of +0.09, and the V–V pairs at 5.20 Å that are parallel in this order have a mean cosine of +0.09. The gain is under twice what the fit misses its own energies by, so it doesn't show which state is really lower.", "In a classical Monte Carlo (UppASD) the cooled state orders at 17 K, against 46 K in mean field. Since that state isn't the collinear order that was calculated, neither of its temperatures is given as a value. In one direction its order has next to no stiffness, since its layers or chains are hardly coupled or since couplings cancel, and a lone layer or chain of such spins never quite orders. So the Monte Carlo's figure is only an estimate: the temperature at which the order spreads across the finite sample that was simulated, or across one of its layers. Whether and where the real crystal orders would depend on its anisotropy and on quantum fluctuations, which are left out.", "The fit has strong couplings of opposite signs at about 6.6 Å. They may stand in for a longer bond that it lacks, in which case its ordering temperature and magnons may be far off.", "The remaining notes are on the crystal's structure and ground state.", "In its magnetic order, a distortion strains the crystal by up to 0.5% and shifts atoms by up to 0.04 Å, which is averaged out in the structure that is given."]}, "run_times": {"this_property": ["r²SCAN+rVV10 single point, 21 runs (spin-polarised): from 12 s (14 atoms, 60 k-points) to 51 s (28 atoms, 36 k-points) on 16 vCPUs (AMD EPYC), summing to 7.5 min.", "UppASD, classical Heisenberg Monte Carlo temperature scan with the model's ground state (4 spins and 12 couplings per cell, supercells of some thousands of spins): 60 s on 16 vCPUs (AMD EPYC).", "Together these used 2.3 vCPU-hours."]}}